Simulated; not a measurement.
{"formula": "MnSc6O12", "space_group": "R-3", "property": "orbital make-up of the electronic states", "method": {"name": "r²SCAN+U (U = 1.7 eV on Mn), with Löwdin's projections of the states", "program": "our DFT code", "known_error": "In our tests on eleven compounds of Cr to Ni, VASP's U, which acts on other orbitals than our DFT code's, gave the d states 1 to 9 points more of the valence edge, in one made the lowest empty state another band's, and moved the d states' centre up by up to 0.4 eV and the anion's p down by up to 0.6 in the five where those were compared, while another choice of orbitals often changes a share by 10 to 60% of itself."}, "notes": ["Our DFT code projects the states on free atoms' orbitals, made orthogonal by Löwdin's method, and our own script averages over energy, so counts and shares are approximate.", "A shell's centre is the mean energy of the middle 80% of its filled states, over all its element's atoms, and its marks are the means around their 10% and 90% points. Its count includes its share of the bonds, so a formally empty shell has one too.", "What a shell has below the lowest energy that is counted, as in the 2s bands of N, O and F, is left out, so its count can be short.", "Energies are from the valence-band top, and states are counted down to −12 eV. A shell may have gaps between its marks, so its centre is a mean and needn't be a level. Weight in a distant band can pull a mark far out, and the centre too.", "The U lowers the filled states of the shell that it acts on and raises the empty ones, so these figures depend on its size.", "The shares of the highest filled and the lowest empty state are means over any states that are degenerate with them. Those within 0.3 eV can differ, since a flatter band nearby can outweigh that state.", "The rest of the states lies in shells that aren't named, such as most elements' outer s, or in no orbital, as between the atoms. Most metals' empty p shells aren't projected on, so their neighbours' counts and shares take in part of that weight.", "The d shell of Sc is wide enough to take in part of the neighbours' states, so its weight in the filled states can be too high.", "The remaining notes are on the crystal's structure and ground state.", "In our tests on oxides, the gap in r²SCAN with a U missed measured ones by 0.5 eV on average, and was about as often too wide as too narrow.", "r²SCAN+U can choose the wrong magnetic order, or give one to a crystal that really has none."], "caution": "The crystal's structure or ground state is in some doubt; see the notes after the results.", "structure": {"cell": {"a": 9.135, "c": 8.636}, "sites": [["Mn", "3a", 0, 0, 0], ["Sc", "18f", 0.06, 0.2677, 0.6548], ["O", "18f", 0.0453, 0.225, 0.3982], ["O", "18f", 0.0418, 0.1985, 0.8904]], "relaxed_in": "r²SCAN+U (U = 1.7 eV on Mn)", "starting_structure": "a calculated one from the Alexandria database"}, "values": {"filled_shells": {"Mn 3d": {"electrons_per_atom": 4.8, "centre_eV": -3.37, "lower_mark_eV": -5.0, "upper_mark_eV": -0.8}, "Sc 3d": {"electrons_per_atom": 1.2, "centre_eV": -2.52, "lower_mark_eV": -4.1, "upper_mark_eV": -0.7}, "O 2p": {"electrons_per_atom": 4.9, "centre_eV": -2.1, "lower_mark_eV": -4.0, "upper_mark_eV": -0.5}}, "shares_within_0.3_eV_of_the_valence_band_top_percent": {"O 2p": 91, "Sc 3d": 5, "Mn 3d": 2, "the rest": 2}, "shares_within_0.3_eV_of_the_conduction_band_bottom_percent": {"O 2p": 86, "Sc 3d": 10, "the rest": 4}, "shares_of_the_highest_filled_state_percent": {"O 2p": 94, "Sc 3d": 5, "the rest": 1}, "shares_of_the_lowest_empty_state_percent": {"O 2p": 84, "Sc 3d": 12, "the rest": 4}, "other_spins_edge_below_the_valence_band_top_eV": 0.03, "other_spins_edge_above_the_conduction_band_bottom_eV": 2.78, "top_and_bottom_have_opposite_spins": false}, "ground_state": {"method": "r²SCAN+U", "program": "our DFT code", "energy_above_hull_meV_per_atom": 111, "magnetic_order": "ferrimagnetic"}, "notes_on_the_results": {"notes": ["The remaining notes are on the crystal's structure and ground state.", "A distortion to a lower symmetry strains the crystal by up to 2.1% and shifts atoms by up to 0.08 Å, which is averaged out in the structure that is given.", "The electrons with a U may settle in several states, and this is the lowest that a search found in this cell."]}, "run_times": {"this_property": ["Our DFT code, r²SCAN+U single point with density of states (38 atoms, 75 k-points, 500-point k-mesh for the density of states, spin-polarised): 5.8 min on 16 vCPUs (AMD EPYC)."]}}